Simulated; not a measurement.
{"formula": "C12H24CuN10O8", "space_group": "P-1", "property": "band gap", "method": {"name": "HSE06, without phonons or spin–orbit coupling", "program": "dft", "known_error": "In our tests on nine magnetic oxides of copper, HSE06's gap was always wider than the measured one, by 1.4 eV on average."}, "notes": ["The least direct gap is taken within one spin.", "Excitations within a partly filled d shell can absorb light far below this gap.", "Coordinates of k are in the reciprocal axes of the conventional cell.", "The remaining notes are on the crystal's structure and ground state.", "r²SCAN binds monovalent Cu in oxides too weakly against divalent Cu and the metal, by about 0.1 eV for each Cu atom in our test against measurement. So it makes Cu₂O unstable against CuO and Cu, though the real one is stable.", "r²SCAN+rVV10 can choose the wrong magnetic order, or give one to a crystal that really has none."], "caution": "The crystal's structure or ground state is in some doubt; see the notes after the results.", "structure": {"cell": {"a": 6.673, "b": 8.021, "c": 9.621, "alpha": 83.65, "beta": 81.84, "gamma": 71.45}, "sites": [["Cu", "1a", 0, 0, 0], ["C", "2i", 0.1092, 0.9049, 0.7055], ["C", "2i", 0.1317, 0.6677, 0.8684], ["C", "2i", 0.1619, 0.7972, 0.5947], ["C", "2i", 0.184, 0.5515, 0.7637], ["C", "2i", 0.1985, 0.616, 0.6232], ["C", "2i", 0.2507, 0.4963, 0.5112], ["O", "2i", 0.2072, 0.1212, 0.9225], ["O", "2i", 0.2634, 0.7943, 0.1422], ["O", "2i", 0.3661, 0.319, 0.0346], ["O", "2i", 0.4792, 0.9459, 0.2839], ["N", "2i", 0.0925, 0.842, 0.8405], ["N", "2i", 0.2494, 0.5446, 0.3733], ["N", "2i", 0.3062, 0.3201, 0.533], ["N", "2i", 0.3058, 0.3945, 0.3108], ["N", "2i", 0.3391, 0.2611, 0.4057], ["H", "2i", 0.0796, 0.0461, 0.6878], ["H", "2i", 0.1209, 0.6209, 0.9782], ["H", "2i", 0.1769, 0.8533, 0.4875], ["H", "2i", 0.2104, 0.4126, 0.7923], ["H", "2i", 0.2387, 0.7098, 0.2195], ["H", "2i", 0.2632, 0.1892, 0.9809], ["H", "2i", 0.3258, 0.0696, 0.8503], ["H", "2i", 0.3291, 0.8643, 0.1878], ["H", "2i", 0.3591, 0.3465, 0.1328], ["H", "2i", 0.4262, 0.0551, 0.3351], ["H", "2i", 0.4427, 0.1494, 0.6511], ["H", "2i", 0.4883, 0.7053, 0.0117]], "relaxed_in": "r²SCAN+rVV10", "starting_structure": "a measured one from the Crystallography Open Database"}, "values": {"band_gap_eV": 4.23, "gap_type": "between opposite spins", "valence_top_at": "zone-boundary point k = (0, 0, 0.5)", "conduction_bottom_at": "zone-boundary point k = (0, 0.5, 0.5)", "least_direct_gap_eV": 4.26, "least_direct_gap_at": "zone-boundary point k = (0, 0.5, 0.5)", "sizes_of_the_largest_moments_within_atomic_spheres_μB": {"Cu": 0.77}}, "ground_state": {"method": "r²SCAN+rVV10", "program": "dft", "energy_above_hull_meV_per_atom": 197, "band_gap_eV": 1.97, "magnetic_order": "ferromagnetic", "kind_of_order_is_decided_in_this_method": false}, "notes_on_the_results": {"notes": ["The valence top is in the minority spin, and the conduction bottom in the other.", "The remaining notes are on the crystal's structure and ground state.", "Its volume ends 6% smaller than in the measured structure from which it began. The calculation leaves out thermal and zero-point expansion.", "The magnetic order is undecided, since the lowest states are too close to rank with confidence."]}, "run_times": {"this_property": ["HSE06 single point with band energies (55 atoms, 18 k-points, bands at 7 k-points, spin-polarised): 2.5 min on 16 vCPUs (Intel Xeon)."]}}